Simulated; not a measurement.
{"formula": "Hf2N2S", "space_group": "Immm", "property": "point defect", "of": {"defect": "N vacancy"}, "method": {"name": "r²SCAN supercell at one k-point, searched from several starting structures in PBEsol, relaxed in VASP, given its energies by single points in our DFT code, corrected for its size, and set against HSE06's band edges", "program": "VASP 6.6.1 for the supercells' structures, with our DFT code for their energies, our DFT code for the band edges and the permittivity, and pydefect 0.10.1 for the correction", "known_error": "Seven anion vacancies' levels were 0.6 eV from measured ones on average; formation energies were 0.5 eV off for Schottky and Frenkel pairs, nearly all in halides, and a like calculation of neutral oxygen vacancies was 0.8 eV off. All those tests but the oxygen vacancies' had VASP's energies for the supercells, and not our DFT code's. The cells weren't relaxed again in our DFT code, which would usually change the energies only slightly. A capture's relaxation and emission peak are more sensitive to that."}, "notes": ["Charges from +3 to −3 were calculated, in a supercell of 60 atoms whose images lie 10.7 Å apart. There, at one mean-value k-point, away from Γ, VASP relaxed 16 defect structures with PBEsol, and then, with r²SCAN, the best at each charge that the defect held. A relaxation stops, often at its first step in the second functional, once it is predicted to gain under 4 meV more in the first or 8 meV in the second, and that gain is counted. One that runs out of steps may have up to 50 meV left. The size correction (after Kumagai and Oba) uses a static permittivity of 11 to 45 by axis.", "The remaining notes are on the crystal's structure and ground state.", "A real form can lie above another if it is made at high pressure or temperature. DFT can also misrank two forms, as r²SCAN puts rutile above anatase, and hcp Co above bcc.", "The gap in r²SCAN is typically 20 to 30% too narrow, by our tests."], "caution": "The crystal's structure or ground state is in some doubt; see the notes after the results.", "values": {"host_band_gap_eV": 3.2, "stable_charges": null, "transition_levels": [{"charges": "+3/+2", "above_valence_band_eV": 0.93, "below_conduction_band_eV": 2.28}, {"charges": "+2/+1", "above_valence_band_eV": 1.25, "below_conduction_band_eV": 1.95}, {"charges": "+1/0", "above_valence_band_eV": null, "below_conduction_band_eV": null}, {"charges": "0/-1", "above_valence_band_eV": 2.9, "below_conduction_band_eV": 0.3}, {"charges": "-1/-2", "above_valence_band_eV": 3.03, "below_conduction_band_eV": 0.17}, {"charges": "-2/-3", "above_valence_band_eV": 3.17, "below_conduction_band_eV": 0.03}], "formation_energy_with_fermi_level_at_valence_band_top_eV": {"+3": -2.93, "+2": -2.01, "+1": -0.75, "0": null, "-1": 4.85, "-2": 7.88, "-3": 11.06}, "formation_energy_with_fermi_level_in_mid_gap_eV": 0.85, "growth_for_these_energies": {"favours_the_defect": "most", "chemical_potentials_from_elements_at_0_K_eV": {"N": -2.55}, "in_equilibrium_with": ["solid HfN from OQMD", "solid HfS from the Materials Project"]}, "opposite_growth": {"chemical_potentials_from_elements_at_0_K_eV": {"N": -1.03}, "in_equilibrium_with": ["N₂ gas at 1000 K and 1 bar"], "adds_to_formation_energy_eV": 1.52}, "unpaired_electrons": {"+3": 0, "+2": 1, "+1": 0, "0": null, "-1": 2, "-2": 3, "-3": null}, "capture_of_a_carrier": {"charge_before": 2, "captures": "electron", "zero_phonon_line_eV": 1.95, "relaxation_energy_eV": null, "mean_phonon_energy_meV": null, "huang_rhys_factor": null, "classical_barrier_to_nonradiative_capture_eV": null, "emission_peak_if_radiative_eV": null, "emission_width_at_300_K_eV": null}}, "structure": {"cell": {"a": 3.504, "b": 4.13, "c": 11.454}, "sites": [["Hf", "4i", 0, 0, 0.174], ["N", "4j", 0.5, 0, 0.2786], ["S", "2b", 0, 0.5, 0.5]], "relaxed_in": "r²SCAN", "starting_structure": "a calculated one from the Materials Project"}, "ground_state": {"method": "r²SCAN", "program": "our DFT code", "energy_above_hull_meV_per_atom": 44, "magnetic_order": "none"}, "notes_on_the_results": {"notes": ["Aligned by the mean electrostatic potential, HSE06's valence-band top lies 0.43 eV below r²SCAN's, and its conduction-band bottom 0.27 eV above r²SCAN's, whose gap is 2.51 eV with the supercell's settings. These values leave out spin–orbit coupling, which hardly changes the ground state's gap. Unless it is said below, a deep level stays put while those edges move, so its depth changes by that edge's shift.", "The formation energies and levels are from single points in our DFT code with r²SCAN, at the same k-point, on the structures that VASP relaxed: the perfect cell's and the defect's at charges of +3, +2, +1, 0, −1, −2 and −3. The elements' energies are our DFT code's too, as the chemical potentials are. The structures, the spins, the orbitals that decide which states count and the relaxation that follows a capture are VASP's. So are r²SCAN's own gap and band edges above.", "At a charge of +3, its 4 nearest Hf (at first 2.13 Å away) move about 0.25 Å outwards. At a charge of +2, with one unpaired electron and 64% of the atoms' spin on four Hf, its 4 nearest Hf (at first 2.13 Å away) move about 0.2 Å outwards. At a charge of +1, its 4 nearest Hf (at first 2.13 Å away) move about 0.1 Å outwards. At a charge of 0, with one unpaired electron and 49% of the atoms' spin on two Hf, its 4 nearest Hf (at first 2.13 Å away) move about 0.05 Å outwards. At a charge of −1, with two unpaired electrons and 63% of the atoms' spin on four Hf, its 4 nearest Hf (at first 2.13 Å away) move by under 0.05 Å on average.", "At a charge of +2 the defect can capture an electron from the conduction-band bottom, which frees 1.95 eV. The energy that the atoms then give to phonons is too sensitive to the small forces that were left on the initial structure, so it isn't given, and nor is what follows from it. Any error in HSE06's gap passes into these energies.", "The spin isn't settled, since with two unpaired electrons the charge of −3 lies only about 0.01 eV higher than with none. That near the conduction-band bottom, and at so high a charge, (−1/−2) and (−2/−3) may not lie in the gap at all, given the error of the correction for the cell's size.", "N₂ is taken as no richer than at 1000 K and 1 bar, and all else is at 0 K. With the Fermi level near enough to the valence-band top its energy is below zero, so it would form until it had pushed the Fermi level back.", "The level (−1/−2) lies inside r²SCAN's own conduction band, and would leave the gap if it moved with that edge to HSE06's. The level (−2/−3) lies inside r²SCAN's own conduction band, and would leave the gap if it moved with that edge to HSE06's. The charges 0, −1 and −2 are stable by 0.10 eV at most, which is within this method's error, so they may not all be stable. Its structure at a charge of −2 and −3 isn't described here, and may differ by bonds that are broken or made. Each charge's spin was chosen at a k-point that splits degenerate levels, and in PBEsol unless another came close there, so a higher one may be the true one. HSE06 often makes so wide a gap too narrow, by a few tenths of an eV or, in the widest, by over 2 eV, so levels may lie further from one edge or both than is given, and one just inside the true gap may be missed. The edges' error also passes into the formation energies of charged states, and of those with a shallow or localised carrier.", "At some charges this defect may be lower with a carrier that traps itself beside it, since such a trap wasn't sought at every charge. So the values that this is likeliest to change aren't given, and the others are for the structures that were found.", "The remaining notes are on the crystal's structure and ground state.", "The crystal lies 44 meV per atom above another structure of this formula, one built by analogy with a form of Zr₂N₂S, in space group P6_3/mmc."]}, "run_times": {"this_property": ["Our DFT code, r²SCAN single point (5 atoms, 144 k-points): 6 s on 4 vCPUs (AMD EPYC).", "Our DFT code, HSE06 single point with band energies (5 atoms, 144 k-points, bands at 3 k-points): 44 s on 16 vCPUs (AMD EPYC).", "Our DFT code, r²SCAN single point with band energies (5 atoms, 243 k-points, bands at 4 k-points): 6 s on 4 vCPUs (AMD EPYC).", "Our DFT code, r²SCAN DFPT Γ-point phonons, permittivity and Born charges with their ground state (5 atoms, 200 k-points, further k-points of its own for the field's response): 25 s on 16 vCPUs (AMD EPYC).", "pydefect, finite-size charge corrections, 23 runs: 2 to 3 s each on 4 vCPUs (AMD EPYC), summing to 50 s.", "Our DFT code, r²SCAN single point, 8 runs (1 k-point): from 28 s (59 atoms, charged cell) to 67 s (59 atoms, spin-polarised, charged cell) on 4 vCPUs (Intel Xeon), summing to 6.2 min.", "Its runs, timed or not, include those on the perfect crystal, and any on an element, but not those behind its hull of competing phases."]}}